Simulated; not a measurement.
{"formula": "Cu2ZnGeS4", "space_group": "I-4", "property": "point defect", "of": {"defect": "F on S's site"}, "method": {"name": "r²SCAN supercell at one k-point, searched from several starting structures in PBEsol, corrected for its size, and set against HSE06's band edges", "program": "VASP 6.6.1, with our DFT code for the band edges and the permittivity, and pydefect 0.10.1 for the correction", "known_error": "Twenty donors' levels were 0.15 eV from measured ones on average, but the seven deeper than 0.1 eV were 0.4 off and the worst 1.4; formation energies were 0.5 eV off for Schottky and Frenkel pairs, nearly all in halides, and a like calculation of neutral oxygen vacancies was 0.8 eV off."}, "notes": ["Charges from +1 to −1 were calculated, in a supercell of 48 atoms whose images lie 9.9 Å apart. There, at one mean-value k-point, away from Γ, VASP relaxed nine defect structures with PBEsol, and then, with r²SCAN, the best at each charge that the defect held. A relaxation stops, often at its first step in the second functional, once it is predicted to gain under 4 meV more in the first or 8 meV in the second, and that gain is counted. One that runs out of steps may have up to 50 meV left. The size correction (after Kumagai and Oba) uses a static permittivity of 10.3 to 10.7 by axis.", "F₂ is taken as no richer than at 1000 K and 1 bar, and all else is at 0 K.", "Only the nearest neighbours are listed, so longer bonds may be left out.", "The remaining notes are on the crystal's structure and ground state.", "r²SCAN puts Cu's and Ag's filled d levels too high, so such a compound's gap is typically 0.6 to 1.1 eV too narrow, and can close."], "caution": "Some of these results are doubtful; see the notes after them.", "values": {"host_band_gap_eV": 1.9, "stable_charges": [1, -1], "further_charges_may_be_stable": true, "transition_levels": [{"charges": "+1/-1", "above_valence_band_eV": 0.98, "below_conduction_band_eV": 0.92}], "formation_energy_with_fermi_level_at_valence_band_top_eV": {"+1": 0.47, "-1": 2.44}, "formation_energy_with_fermi_level_in_mid_gap_eV": 1.42, "growth_for_these_energies": {"favours_the_defect": "most", "chemical_potentials_from_elements_at_0_K_eV": {"F": -3.35, "S": -0.83}, "in_equilibrium_with": ["elemental Ge", "solid ZnS from the Materials Project", "solid Cu₃GeS₄ from Alexandria", "solid ZnGeF₆ (structure by analogy)"]}}, "structure": {"cell": {"a": 5.308, "c": 10.526}, "sites": [["Cu", "2a", 0, 0, 0], ["Cu", "2c", 0, 0.5, 0.25], ["Zn", "2b", 0, 0, 0.5], ["Ge", "2d", 0, 0.5, 0.75], ["S", "8g", 0.2423, 0.2501, 0.8729]], "relaxed_in": "r²SCAN", "starting_structure": "a calculated one from the Materials Cloud three-dimensional crystals database, as copied in the data set Massive Atomic Diversity"}, "ground_state": {"method": "r²SCAN", "program": "our DFT code", "energy_above_hull_meV_per_atom": 0, "magnetic_order": "none"}, "notes_on_the_results": {"notes": ["Aligned by the mean electrostatic potential, HSE06's valence-band top lies 0.68 eV below r²SCAN's, and its conduction-band bottom 0.18 eV above r²SCAN's, whose gap is 1.05 eV with the supercell's settings. Unless it is said below, a deep level stays put while those edges move, so its depth changes by that edge's shift.", "The level (+1/−1) takes more than one electron at once, but there the charge 0 lies 0.07 eV higher, so near that a negative U isn't shown.", "At a charge of +1, it has 1 Ge at 1.86 Å and 1 Zn at 2.24 Å, where S had 1 Ge at 2.26 Å, 2 Cu at 2.29 Å and 1 Zn at 2.33 Å (of which 2 Cu are now 3.18 to 3.40 Å away), and lies 0.7 Å off the site. At a charge of −1, it has 1 Zn at 1.95 Å and 2 Cu at 2.27 to 2.37 Å, where S had 1 Ge at 2.26 Å, 2 Cu at 2.29 Å and 1 Zn at 2.33 Å (of which 1 Ge is now 2.81 Å away), and lies 0.9 Å off the site.", "At a charge of 0 the defect can capture an electron from the conduction-band bottom, which frees 0.99 eV. Its luminescence isn't settled, since its level (0/−1) turns on whether one of its orbitals moves with a band edge, which is in doubt, so these numbers are only for information. The atoms then move, by 3.4 amu^½ Å in mass-weighted distance, and give 0.31 eV to phonons, so the emission peaks at 0.68 eV. Of that relaxation, 0.06 eV is the correction for the cell's size, mostly for the ions' polarisation beyond it. The motion and its forces are only those within the cell. By the forces that set off that motion, the phonons' mean energy is 29 meV, and so the Huang–Rhys factor is 11. That makes the band 0.22 eV wide at half its height in the cold, and 0.31 eV at 300 K. The two states' parabolas cross 0.38 eV up, which is the classical barrier to capture without light. Any error in HSE06's gap passes into these energies. This capture is at the level (0/−1), 0.91 eV above the valence-band top and 0.99 eV below the conduction-band bottom. That isn't among the levels above, since the state at a charge of 0 misses being stable by 0.07 eV where it comes nearest. In that state, with one unpaired electron and 63% of the atoms' spin on one Ge, two Cu and three S, it has 1 Zn at 1.94 Å and 1 Cu at 2.21 Å, where S had 1 Ge at 2.26 Å, 2 Cu at 2.29 Å and 1 Zn at 2.33 Å (of which 1 Cu is now 2.81 Å away and 1 Ge is now 2.68 Å away), and lies 0.7 Å off the site.", "These numbers aren't settled, and are only for information. With the Fermi level at the valence-band top, the formation energy came out at 1.53 eV at a charge of 0."]}, "run_times": {"this_property": ["Our DFT code, r²SCAN single point (8 atoms, 75 k-points): 6 s on 4 vCPUs (AMD EPYC).", "Our DFT code, HSE06 single point with band energies (8 atoms, 5×5×5 k-mesh, bands at 1 k-point): 59 s on 16 vCPUs (AMD EPYC).", "Our DFT code, r²SCAN single point with band energies (8 atoms, 128 k-points, bands at 4 k-points): 8 s on 4 vCPUs (AMD EPYC).", "Our DFT code, r²SCAN DFPT Γ-point phonons, permittivity and Born charges with their ground state (8 atoms, 144 k-points, 9×9×9 k-mesh for the density and further k-points of its own for the field's response): 57 s on 16 vCPUs (AMD EPYC).", "pydefect, finite-size charge corrections, 10 runs: 2 to 3 s each on 4 vCPUs, summing to 22 s.", "Its runs, timed or not, include those on the perfect crystal, and any on an element, but not those behind its hull of competing phases."]}}